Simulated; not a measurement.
{"formula": "K2Cu5(OH)4Cl8·2H2O", "space_group": "Pc", "property": "magnetic ordering temperature, exchange couplings and magnons", "method": {"name": "r²SCAN+U (U = 3 eV on Cu) fit to collinear orders' energies, with a classical Monte Carlo", "program": "The DFT code and UppASD 6.0.2", "known_error": "Our tests had too few crystals with such spins to give its error."}, "notes": ["These values belong to the calculated collinear order, which may well not be the real one, and another order would have others.", "The couplings are from the energies of collinear orders, with the relaxed crystal held. 22 runs were made, in cells of up to 116 atoms. The k-meshes have 6 to 12 points.", "Without a U, this fit gave KCuF₃ five times its measured temperature, so with spins on Cu its temperatures may be far too high.", "The Curie–Weiss temperature is much rougher than an ordering temperature, and can have the wrong sign where couplings compete.", "A coupling's neighbours are the number of such pairs that an atom of its first site has, on average.", "With the same couplings, quantum spins S would have mean-field and Curie–Weiss temperatures (S + 1)/S times as large as these classical ones.", "With a U the couplings and magnons may still be too strong. Classical spins order too low, which can hide that in the temperature.", "An element's sites are numbered as they come in the structure.", "The remaining notes are on the crystal's structure and ground state.", "In our tests on five chlorides and bromides, the gap in r²SCAN with a U was up to 1.5 eV too narrow.", "r²SCAN+U can choose the wrong magnetic order, or give one to a crystal that really has none."], "caution": "Some of these results are doubtful; see the notes after them.", "structure": {"cell": {"a": 11.639, "b": 6.524, "c": 11.753, "beta": 91.4}, "sites": [["K", "2a", 0, 0.1392, 0], ["K", "2a", 0.1636, 0.3547, 0.6341], ["Cu", "2a", 0.3692, 0.2417, 0.0105], ["Cu", "2a", 0.5731, 0.0918, 0.5526], ["Cu", "2a", 0.5859, 0.2533, 0.8129], ["Cu", "2a", 0.5983, 0.4082, 0.073], ["Cu", "2a", 0.8022, 0.2636, 0.6178], ["O", "2a", 0.0188, 0.3513, 0.2125], ["O", "2a", 0.1554, 0.1462, 0.4], ["O", "2a", 0.4969, 0.3894, 0.9312], ["O", "2a", 0.5044, 0.1643, 0.1075], ["O", "2a", 0.6671, 0.3365, 0.5187], ["O", "2a", 0.6717, 0.1121, 0.6948], ["H", "2a", 0.047, 0.2472, 0.265], ["H", "2a", 0.1826, 0.2848, 0.3872], ["H", "2a", 0.2171, 0.0623, 0.3723], ["H", "2a", 0.4693, 0.479, 0.4026], ["H", "2a", 0.4818, 0.1509, 0.1863], ["H", "2a", 0.6906, 0.3495, 0.4402], ["H", "2a", 0.7012, 0.0173, 0.2246], ["H", "2a", 0.9467, 0.3939, 0.2439], ["Cl", "2a", 0.2285, 0.3742, 0.9001], ["Cl", "2a", 0.2504, 0.1214, 0.1401], ["Cl", "2a", 0.4473, 0.3474, 0.6778], ["Cl", "2a", 0.4565, 0.1054, 0.3925], ["Cl", "2a", 0.7137, 0.3955, 0.2345], ["Cl", "2a", 0.7218, 0.1557, 0.9483], ["Cl", "2a", 0.9218, 0.3741, 0.4853], ["Cl", "2a", 0.9389, 0.1328, 0.7303]], "relaxed_in": "r²SCAN+U (U = 3 eV on Cu)", "starting_structure": "a measured one from the Crystallography Open Database"}, "values": {"curie_temperature_K": null, "mean_field_temperature_K": 37, "curie_weiss_temperature_K": -49, "model_keeps_the_order": null, "magnon_bandwidth_meV": null, "mean_spins_with_what_they_induce_μB": {"Cu3": 1.0, "Cu4": 1.0, "Cu2": 1.0, "Cu5": 1.0, "Cu1": 1.0}, "chief_couplings": [{"pair": "Cu4–Cu1", "distance_Å": 2.96, "neighbours": 1, "spins": "opposed", "J_meV": -6.54}, {"pair": "Cu2–Cu5", "distance_Å": 2.98, "neighbours": 1, "spins": "opposed", "J_meV": -6.97}, {"pair": "Cu3–Cu4", "distance_Å": 3.22, "neighbours": 1, "spins": "parallel", "J_meV": -2.13}, {"pair": "Cu3–Cu4", "distance_Å": 3.59, "neighbours": 1, "spins": "parallel", "J_meV": -0.19}, {"pair": "Cu3–Cu2", "distance_Å": 3.24, "neighbours": 1, "spins": "opposed", "J_meV": -3.53}, {"pair": "Cu3–Cu2", "distance_Å": 3.61, "neighbours": 1, "spins": "opposed", "J_meV": 0.22}, {"pair": "Cu2–Cu1", "distance_Å": 3.25, "neighbours": 1, "spins": "parallel", "J_meV": -0.54}, {"pair": "Cu2–Cu1", "distance_Å": 4.97, "neighbours": 1, "spins": "parallel", "J_meV": 0.21}, {"pair": "Cu4–Cu2", "distance_Å": 3.28, "neighbours": 1, "spins": "opposed", "J_meV": -2.0}, {"pair": "Cu4–Cu2", "distance_Å": 3.28, "neighbours": 1, "spins": "opposed", "J_meV": -1.92}, {"pair": "Cu3–Cu5", "distance_Å": 3.45, "neighbours": 1, "spins": "parallel", "J_meV": -2.71}, {"pair": "Cu3–Cu1", "distance_Å": 3.47, "neighbours": 1, "spins": "opposed", "J_meV": -4.84}, {"pair": "Cu5–Cu1", "distance_Å": 7.48, "neighbours": 1, "spins": "opposed", "J_meV": -0.85}]}, "ground_state": {"method": "r²SCAN+U", "program": "dft", "energy_above_hull_meV_per_atom": 1, "magnetic_order": "ferrimagnetic"}, "notes_on_the_results": {"notes": ["They are fitted to E = −Σ J e·e over pairs of unit vectors, so a positive J favours parallel spins. There are 16 couplings, out to 7.5 Å, which take in those of longer bonds. Of the couplings, 3 are too small to tell from none, and taken as none. The fit has no separate term for 42 bonds within that reach, the shortest at 5.16 Å, so their couplings are either missing or taken in by others. The fit misses the energies by 0.06 meV per spin, where those energies span 11 meV per spin.", "All of one atom's couplings add up to: Cu3 +3.12, Cu4 +8.15, Cu2 +13.9, Cu5 +5.11, Cu1 +11.9 meV. In such a sum each counts as positive where it favours this order. In the model, parallel spins lie 11 meV per spin above this order, with the structure held.", "Cooled in UppASD, the model ends in a spiral or canted state, 0.03 meV per spin below this order. That gain is 0.7% of the cooled state's energy. In that state the Cu3–Cu2 pairs at 3.24 Å that are opposed in this order have a mean cosine of −0.64, and the Cu3–Cu5 pairs at 3.45 Å that are parallel in this order have a mean cosine of +0.32. The gain is under twice what the fit misses its own energies by, so it doesn't show which state is really lower.", "In a classical Monte Carlo (UppASD) the cooled state orders at 7.6 K, against 37 K in mean field. Since that state isn't the collinear order that was calculated, only the mean-field figure, which is nearly the same for both, is given as a value. In a ferrimagnet the Curie–Weiss temperature describes only the susceptibility far above the transition, and says little about the transition itself.", "The remaining notes are on the crystal's structure and ground state.", "The crystal's relaxation began in space group P2_1/c with 58 atoms in the primitive cell, and didn't keep that symmetry."]}, "run_times": {"this_property": ["r²SCAN+U single point, 22 runs (spin-polarised): from 29 s (58 atoms, 12 k-points) to 93 s (116 atoms, 8 k-points) on 16 vCPUs (AMD EPYC), summing to 16 min.", "UppASD, classical Heisenberg Monte Carlo temperature scan with the model's ground state (10 spins and 26 couplings per cell, supercells of some thousands of spins): 29 s on 16 vCPUs (AMD EPYC).", "Together these used 4.5 vCPU-hours."]}}